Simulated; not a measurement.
{"formula": "CaIrAs", "space_group": "I4_1md", "property": "electric field gradients and quadrupole couplings", "method": {"name": "r²SCAN", "program": "dft", "known_error": "These runs use's own PAW data, which differ from the ground state's."}, "notes": ["The gradients are for atoms at rest. Vzz is the tensor's principal value of largest size. A coupling is the size of eQVzz/h, for the isotope's tabulated quadrupole moment Q (Stone, IAEA, INDC(NDS)-0833, 2021).", "Spin–orbit coupling is left out, which can move the gradients at and beside Ir. In our tests it moved some heavy elements' by next to nothing, and Bi's in Bi₂Se₃ by over half."], "caution": "Some of these results are doubtful; see the notes after them.", "structure": {"cell": {"a": 4.273, "c": 13.797}, "sites": [["Ca", "4a", 0, 0, 0], ["Ir", "4a", 0, 0, 0.4106], ["As", "4a", 0, 0, 0.5826]], "relaxed_in": "r²SCAN", "starting_structure": "a calculated one from the Alexandria database"}, "values": {"sites": {"Ca": {"Vzz_1e21_V_per_m2": 1.42, "asymmetry": 0.82, "isotope": "43Ca", "quadrupole_coupling_size_MHz": 1.4, "highest_NQR_line_MHz": 0.279}, "Ir": {"Vzz_1e21_V_per_m2": -20.4, "asymmetry": 0.82, "Vzz_axis": "at right angles to c", "isotope": "191Ir", "quadrupole_coupling_size_MHz": 402, "highest_NQR_line_MHz": 222}, "As": {"Vzz_1e21_V_per_m2": 5.99, "asymmetry": 0.68, "isotope": "75As", "quadrupole_coupling_size_MHz": 45.0, "highest_NQR_line_MHz": 24.2}}}, "ground_state": {"method": "r²SCAN", "program": "dft", "energy_above_hull_meV_per_atom": 27, "magnetic_order": "none"}, "notes_on_the_results": {"notes": ["By Löwdin's projections in the DFT code, Ir's d orbitals hold 8.22 electrons, and dxy + dx²−y² − (dxz + dyz)/2 − dz² is +0.19, with z along the axis of Vzz. These counts move charge from anions to cations, so they compare only between sites with like neighbours, and to about 0.03 electron. A positive imbalance makes Vzz more positive, but uneven p orbitals, which aren't counted, often outweigh it.", "The gradient at Ir is less sure than the known error says.", "At Ca and As, a coarser mesh of k-points may change the gradient by up to a quarter, or by 0.04 × 10²¹ V/m² where it is small.", "Where the asymmetry is near 1, Vzz's sign and axis say little."]}, "run_times": {"this_property": ["r²SCAN single point with electric field gradients (6 atoms, 3,200 k-points): 1.7 min on 4 vCPUs (Intel Xeon).", "r²SCAN single point with electric field gradients on a coarser k-mesh as a check (6 atoms, 1,728 k-points): 44 s on 4 vCPUs (Intel Xeon).", "r²SCAN single point (6 atoms, 800 k-points): 21 s on 4 vCPUs (AMD EPYC).", "Together these used 11 vCPU-minutes."]}}